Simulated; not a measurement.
{"formula": "Pt2Au", "space_group": "P-3m1", "property": "electric field gradients and quadrupole couplings", "method": {"name": "r²SCAN", "program": "dft", "known_error": "These runs use's own PAW data, which differ from the ground state's."}, "notes": ["The gradients are for atoms at rest. Vzz is the tensor's principal value of largest size. A coupling is the size of eQVzz/h, for the isotope's tabulated quadrupole moment Q (Stone, IAEA, INDC(NDS)-0833, 2021).", "Spin–orbit coupling is left out, which can move the gradients at and beside Pt and Au. In our tests it moved some heavy elements' by next to nothing, and Bi's in Bi₂Se₃ by over half.", "We haven't compared a gradient at Pt with measurement, so the known error doesn't cover it."], "caution": "Some of these results are doubtful; see the notes after them.", "structure": {"cell": {"a": 2.806, "c": 7.02}, "sites": [["Pt", "2d", "1/3", "2/3", 0.337], ["Au", "1a", 0, 0, 0]], "relaxed_in": "r²SCAN", "starting_structure": "a calculated one from the Alexandria database"}, "values": {"sites": {"Pt": {"Vzz_1e21_V_per_m2": -6.05, "asymmetry": 0.0}, "Au": {"Vzz_1e21_V_per_m2": -2.04, "asymmetry": 0.0, "Vzz_axis": "along c", "isotope": "197Au", "quadrupole_coupling_size_MHz": 26.9, "highest_NQR_line_MHz": 13.5}}}, "ground_state": {"method": "r²SCAN", "program": "dft", "energy_above_hull_meV_per_atom": 38, "magnetic_order": "none"}, "notes_on_the_results": {"notes": ["By Löwdin's projections in the DFT code, Au's d orbitals hold 9.72 electrons, and dxy + dx²−y² − (dxz + dyz)/2 − dz² is +0.02, with z along the axis of Vzz. These counts move charge from anions to cations, so they compare only between sites with like neighbours, and to about 0.03 electron. A positive imbalance makes Vzz more positive, but uneven p orbitals, which aren't counted, often outweigh it.", "The gradient at Pt is what is left of large parts that cancel.", "The gradient at Au is less sure than the known error says. Those of linear gold(I) were 11 to 38% too small, and those of square-planar gold(III) up to 1.9 mm/s off, most of all where the measured one is near zero.", "At Pt, a coarser mesh of k-points may change the gradient by up to a quarter, or by 0.04 × 10²¹ V/m² where it is small."]}, "run_times": {"this_property": ["r²SCAN single point with electric field gradients (3 atoms, 23,814 k-points): 1.9 min on 4 vCPUs (Intel Xeon).", "r²SCAN single point with electric field gradients on a coarser k-mesh as a check (3 atoms, 9,000 k-points): 51 s on 4 vCPUs (Intel Xeon).", "r²SCAN single point (3 atoms, 4,608 k-points): 17 s on 4 vCPUs (AMD EPYC).", "Together these used 12 vCPU-minutes."]}}